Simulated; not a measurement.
{"formula": "Y3Pt2Au", "space_group": "Cmmm", "property": "Bader charges", "method": {"name": "r²SCAN, with Bader's analysis of the density", "program": "our DFT code", "known_error": "In our tests on over 100 crystals, our DFT code's and VASP's mean charges of an element differed by 0.01 e in the median, and by about 0.3 e at most, in perchlorates, where our DFT code's match a calculation with all the electrons."}, "notes": ["A Bader charge is not an oxidation state: in a salt it's usually smaller, and in an alloy it also counts how the atoms share the space.", "Our own script averages the atoms' charges, and gives any maximum of the density on a bond between two like atoms of a non-metal or metalloid to those atoms.", "Electrons between the atoms, as in an electride, count as an atom's unless the density has a maximum there.", "The values leave out spin–orbit coupling."], "values": {"mean_charges_e": {"Y": 1.75, "Pt": -1.85, "Au": -1.55}, "mean_basin_volumes_Å3": {"Y": 14.8, "Pt": 28.9, "Au": 28.3}}, "structure": {"cell": {"a": 4.982, "b": 14.874, "c": 3.519}, "sites": [["Y", "2a", 0, 0, 0], ["Y", "4i", 0, 0.3287, 0], ["Pt", "4j", 0, 0.1645, 0.5], ["Au", "2c", 0.5, 0, 0.5]], "relaxed_in": "r²SCAN", "starting_structure": "a calculated one from the Alexandria database"}, "ground_state": {"method": "r²SCAN", "program": "our DFT code", "energy_above_hull_meV_per_atom": 72, "magnetic_order": "none"}, "run_times": {"this_property": ["Our DFT code, r²SCAN single point with Bader charges (6 atoms, 672 k-points): 37 s on 4 vCPUs (Intel Xeon)."]}}